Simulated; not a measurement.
{"formula": "AlNpF6", "space_group": "Fm-3m", "property": "Bader charges", "method": {"name": "r²SCAN+U (U = 1 eV on Np), with Bader's analysis of the density", "program": "our DFT code", "known_error": "In our tests on over 100 crystals, our DFT code's and VASP's mean charges of an element differed by 0.01 e in the median, and by about 0.3 e at most, in perchlorates, where our DFT code's match a calculation with all the electrons."}, "notes": ["A Bader charge is not an oxidation state: in a salt it's usually smaller, and in an alloy it also counts how the atoms share the space.", "Our own script averages the atoms' charges, and gives any maximum of the density on a bond between two like atoms of a non-metal or metalloid to those atoms.", "The values leave out spin–orbit coupling.", "The remaining notes are on the crystal's structure and ground state.", "The ground state's moments on neptunium are the spins alone, without the orbital moments that spin–orbit coupling brings. The real moments on neptunium, and their order, may be quite different, or they may vanish.", "An order of f orbitals can distort a crystal far more here than it really does.", "With spin–orbit coupling a gap in r²SCAN+U is usually too narrow, so it needn't be nearer the real one than the gap without.", "r²SCAN+U can choose the wrong magnetic order, or give one to a crystal that really has none."], "caution": "The crystal's structure or ground state is in some doubt; see the notes after the results.", "values": {"mean_charges_e": {"Al": 2.65, "Np": 2.43, "F": -0.85}, "mean_basin_volumes_Å3": {"Al": 3.0, "Np": 20.4, "F": 16.5}}, "structure": {"cell": {"a": 8.251}, "sites": [["Al", "4a", 0, 0, 0], ["Np", "4b", 0.5, 0.5, 0.5], ["F", "24e", 0.219, 0, 0]], "relaxed_in": "r²SCAN+U (U = 1 eV on Np)", "starting_structure": "a calculated one from the Alexandria database"}, "ground_state": {"method": "r²SCAN+U", "program": "our DFT code", "energy_above_hull_meV_per_atom": 113, "magnetic_order": "ferromagnetic", "kind_of_order_is_decided_in_this_method": false}, "notes_on_the_results": {"notes": ["The basins leave out 13% of the cell, where the density is under 0.001 electrons per bohr³.", "The remaining notes are on the crystal's structure and ground state.", "The magnetic order is undecided, since the lowest states are too close to rank with confidence.", "An order of the f orbitals strains the crystal by up to 2.3% and shifts atoms by up to 0.03 Å, which is averaged out in the structure that is given."]}, "run_times": {"this_property": ["Our DFT code, r²SCAN+U single point with Bader charges (8 atoms, 320 k-points, spin-polarised): 66 s on 4 vCPUs (Intel Xeon)."]}}